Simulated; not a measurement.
{"formula": "BaGe(PO4)2", "space_group": "C2/m", "property": "electronic permittivity and Born charges", "method": {"name": "HSE06 perturbation theory, with the ions held, on the structure from r²SCAN", "program": "dft", "known_error": "In our tests of HSE06 on 19 crystals without moments, the electronic permittivity was typically 2% from the measured one, and at worst 35% too low."}, "notes": ["The indices and the reflectance, at normal incidence, hold well below the gap and above the vibrations, and the polarisability is by Clausius and Mossotti's relation. A single permittivity is a mean over directions, and the single index and the reflectance follow from the mean electronic permittivity. The principal indices are listed lowest first, and the birefringence is their spread.", "Tensors have x along a and y in the plane of a and b, and a Born tensor is that of the atom at its site's listed position, with a row for each direction of the field. An element's sites are numbered in the structure's order.", "The structure's stability wasn't tested in HSE06.", "The remaining notes are on the crystal's structure and ground state.", "The gap in r²SCAN is typically 20 to 30% too narrow, by our tests."], "structure": {"cell": {"a": 7.978, "b": 5.091, "c": 7.735, "beta": 95.07}, "sites": [["Ba", "2a", 0, 0, 0], ["Ge", "2c", 0, 0, 0.5], ["P", "4i", 0.3694, 0, 0.696], ["O", "4i", 0.2291, 0, 0.5493], ["O", "4i", 0.3174, 0, 0.8794], ["O", "8j", 0.0189, 0.253, 0.3244]], "relaxed_in": "r²SCAN", "starting_structure": "a measured one from the Crystallography Open Database"}, "values": {"electronic_permittivity": 2.74, "refractive_index": 1.66, "principal_refractive_indices": [1.637, 1.664, 1.668], "birefringence": 0.031, "reflectance_below_the_gap": 0.061, "electronic_polarisability_Å3_per_formula_unit": 13.7, "electronic_permittivity_tensor": [[2.69, 0, -0.03], [0, 2.77, 0], [-0.03, 0, 2.77]], "born_charges_e": [{"site": "Ba", "mean": 2.73, "tensor": [[2.47, 0, -0.01], [0, 2.57, 0], [-0.24, 0, 3.16]]}, {"site": "Ge", "mean": 4.34, "tensor": [[4.53, 0, -0.61], [0, 4.55, 0], [0.46, 0, 3.95]]}, {"site": "P", "mean": 3.63, "tensor": [[3.54, 0, 0.45], [0, 3.89, 0], [-0.29, 0, 3.44]]}, {"site": "O1", "mean": -1.74, "tensor": [[-2.46, 0, -0.93], [0, -1.13, 0], [-0.7, 0, -1.62]]}, {"site": "O2", "mean": -1.7, "tensor": [[-1.6, 0, 0.33], [0, -1.4, 0], [0.46, 0, -2.1]]}, {"site": "O3", "mean": -1.86, "tensor": [[-1.49, -0.74, 0.23], [-0.77, -2.46, 0.34], [0.21, 0.37, -1.64]]}]}, "ground_state": {"method": "r²SCAN", "program": "dft", "energy_above_hull_meV_per_atom": 0, "magnetic_order": "none"}, "run_times": {"this_property": ["HSE06 single point (12 atoms, 18 k-points): 8 s on 16 vCPUs (AMD EPYC).", "HSE06 DFPT permittivity and Born charges with their ground state (12 atoms, 18 k-points): 1.7 min on 16 vCPUs (AMD EPYC).", "Together these used 29 vCPU-minutes."]}}